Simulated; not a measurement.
{"formula": "TaRu3", "space_group": "P-6m2", "property": "surface energy and work function", "of": {"face": "(1 0 -1 1)", "terminations": ["Ru, with Ru at 0.23 Å and Ta at 1.15 Å beneath it as cut", "Ru, with Ta at 0.16 Å beneath it as cut"]}, "method": {"name": "r²SCAN on a slab", "program": "dft", "known_error": "In our r²SCAN tests, work functions were 0.2 eV too low on average and up to 0.7 (37 faces of 16 crystals), and five elements' mean surface energies within 21% of measurement; compounds' are untested."}, "notes": ["The surface stress is rough: in our test on one face of a metal, it went from 0.8 to 1.9 N/m with the mesh and the thickness.", "The cut breaks 31.5 Ru–Ru (2.62 to 2.75 Å), 11.8 Ta–Ru (2.85 Å) and 7.9 Ta–Ta (2.75 Å) bonds per nm², for the two new faces together.", "The slab's two sides differ, so its energy and stress are their means, and any pair of numbers is in the order of the terminations.", "The slab is bare and stoichiometric. A learned potential (PET-OMat) chose its cut and starting positions, from which r²SCAN relaxed it, with its middle held. A reconstruction may have been missed, and no other thickness was tried.", "The values leave out spin–orbit coupling."], "caution": "The crystal's structure or ground state is in some doubt; see the notes after the results.", "values": {"mean_surface_energy_J_per_m2": 2.67, "work_function_eV": [4.78, 4.55], "mean_tensile_surface_stress_averaged_over_directions_N_per_m": 5.0, "outer_atoms_move_out_from_slab_middle_A": [{"Ru": -0.24}, {"Ru": -0.18}]}, "structure": {"cell": {"a": 2.754, "c": 8.909}, "sites": [["Ta", "1a", 0, 0, 0], ["Ru", "1b", 0, 0, 0.5], ["Ru", "2h", "1/3", "2/3", 0.2661]], "relaxed_in": "r²SCAN", "starting_structure": "an ordered model of a disordered alloy, made by putting other elements into a structure from the Materials Project or the Crystallography Open Database and relaxing it with the learned potential PET-OMat", "slab": {"atoms": 28, "thickness_A": 16.1, "surface_cell": {"a": 2.75, "b": 9.32, "gamma": 81.5}}}, "ground_state": {"method": "r²SCAN", "program": "dft", "energy_above_hull_meV_per_atom": 311, "magnetic_order": "none"}, "notes_on_the_results": {"notes": ["Another cut of this face gives 2.7 J/m², as the mean of its two sides.", "The remaining notes are on the crystal's structure and ground state.", "Another structure of this formula, one from the Materials Project in space group Pm-3m, lies 246 meV per atom below the crystal."]}, "run_times": {"this_property": ["The learned potential PET-OMat, first guess at the structure, which DFT may not use (4 atoms): 7 s on 4 vCPUs (Intel Xeon).", "The learned potential PET-OMat, screening and relaxations of candidate slabs, 3 runs (at most 112 atoms): from 38 s (1 face) to 2.9 min (13 faces) on 16 vCPUs, summing to 4.5 min.", "r²SCAN relaxation in a fixed cell, 2 runs (8 atoms, 196 k-points, cell with vacuum, 4 steps): 11 to 17 s each on 4 vCPUs (AMD EPYC).", "r²SCAN relaxation in a fixed cell, 3 runs (28 atoms, cell with vacuum): from 35 s (70 k-points, 5 steps) to 2.3 min (56 k-points, 7 steps) on 16 vCPUs (AMD EPYC), summing to 4.8 min.", "r²SCAN single point, 5 runs: from 12 s (4 atoms, 3,200 k-points) to 75 s (4 atoms, 3,480 k-points) on 4 vCPUs, summing to 3.1 min.", "r²SCAN single point, 3 runs (28 atoms, cell with vacuum): from 53 s (140 k-points) to 2.0 min (120 k-points) on 16 vCPUs (AMD EPYC), summing to 4.7 min.", "Together these used 4.0 vCPU-hours.", "These runs were for 5 cuts of its faces together."]}}